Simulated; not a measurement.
{"material": "amorphous Bi₅₃Ba₃₁Hf₁₆ oxide", "family": "optical oxide films and glasses", "design": {"base": "Bi", "second": "Ba", "second_percent": 31, "third": "Hf", "third_percent": 16, "fourth": null, "fourth_percent": 0}, "nominal_atomic_percent": {"Ba": 12.78, "Bi": 21.86, "Hf": 6.6, "O": 58.76}, "method": "One cell of this glass, which learned potentials quenched from the melt and DFT then relaxed. One cell's values scatter about the glass's. Springs kept the hot anions from pairing. So fast a quench leaves more disorder than a real glass has, and the composition may really crystallise or unmix. VASP then calculated the cells in r²SCAN+rVV10 at one k-point, without spin. A cell counts as relaxed if no force is over 0.15 eV/Å. A learned potential proposes how the ions follow a strain or a field, and directions in which it slides are pinned. That can leave one cell's modulus a fifth too high. The moduli are Voigt's averages, an upper bound. Neighbours are counted within 1.32 times the cation's usual distance to its three nearest anions, and their means are over the cations. The mean bond length averages each kind of bond's median. The formation energy is from the elements' crystals and molecules, whose runs had their own cutoff and k-meshes, with no correction. The electrons' responses are plain r²SCAN's. ε∞ and the Born charges are from our DFT code, by perturbation theory on a 3×3×3 mesh, and the ions' part of κ from its r²SCAN+rVV10 forces at one k-point. For the charges and the ions' part, our DFT code first relaxed each cell's atoms and volume again, in r²SCAN+rVV10. ε∞, the other values and any relaxed structure shown are of the cells as VASP had relaxed them. The spectrum is VASP's, of independent electrons on a 2×2×2 mesh, with the empty bands raised by HSE06's shift. Tauc's line is fitted where α is 30,000 to 200,000 per cm, and no gap is given where it ends well below the cells' lowest transitions. The index is at 633 nm, from our DFT code's ε∞, with that spectrum's dispersion.", "check_against_measurements": {"summary": "Against measurements on dense films and bulk glasses of oxides and oxynitrides, this method's mean error, and its root-mean-square error in a change, were: density 1% low and 5% (45 cases); Young's modulus 18% low and 21% (29 cases); index 1% high and 3% (34 cases); dielectric constant κ 3% low and 37% (76 cases); Tauc gap 13% low and 23% (31 cases, and 1 with no value). Over amorphous materials of all sorts, they were 1% high and 2% for 50 bond lengths, and 1% high and 13% for 53 coordination numbers. No formation energy or thermal conductivity was compared. Those cases had ε∞, the Born charges and the forces from VASP, so the index and κ with our DFT code's haven't been compared with measurements.", "properties": {"density": {"bar": "met", "least_change_taken_as_resolved": "12%"}, "Young's modulus": {"bar": "missed, with an error in a change of 21% (23% among films), against a bar of 11% and 64% for predicting no change", "least_change_taken_as_resolved": "26%"}, "refractive index": {"bar": "missed, with an error in a change of 4.1% among films, against a bar of 3.5% and 19% for predicting no change", "least_change_taken_as_resolved": "7%"}, "dielectric constant κ": {"bar": "missed, with an error in a change of 37% (45% among films), against a bar of 15% and 90% for predicting no change", "least_change_taken_as_resolved": "57%"}, "Tauc gap": {"bar": "missed, with an error in a change of 23%, against a bar of 9% and 39% for predicting no change", "least_change_taken_as_resolved": "26%"}, "mean bond length": {"bar": "missed, with an error in a change of 2.7% among films, against a bar of 2% and 22% for predicting no change", "least_change_taken_as_resolved": "4%"}, "mean coordination number": {"bar": "missed, with an error in a change of 13% (15% among films), against a bar of 10% and 69% for predicting no change", "least_change_taken_as_resolved": "17%"}}}, "atoms_in_the_cell": {"Ba": 13, "Bi": 22, "Hf": 7, "O": 60}, "density_g_per_cm3": 7.406, "youngs_modulus_gpa": null, "mean_coordination": 5.238, "mean_bond_length_angstrom": 2.398, "formation_energy_ev_per_atom": -2.232, "static_dielectric_constant": 17.979, "refractive_index": 2.146, "tauc_gap_ev": 3.458, "bulk_modulus_gpa": null, "shear_modulus_gpa": null, "electronic_dielectric_constant": 4.337, "hse06_gap_between_levels_at_gamma_ev": 3.499, "failures": [], "structure_from_the_learned_potential": {"cubic_cell_side_angstrom": 12.861, "positions_angstrom": {"Ba": [[3.591, 12.349, 5.741], [12.6, 12.657, 5.71], [8.239, 1.041, 0.574], [0.817, 5.986, 2.226], [11.173, 4.605, 5.067], [7.776, 11.197, 4.917], [7.477, 7.971, 10.458], [4.712, 0.553, 11.612], [6.286, 4.643, 1.441], [3.668, 9.789, 10.677], [0.109, 7.69, 11.536], [9.963, 9.906, 12.207], [1.008, 1.871, 2.921]], "Bi": [[6.802, 11.556, 9.585], [1.791, 8.612, 4.897], [7.399, 2.822, 10.416], [8.939, 1.242, 7.376], [1.82, 0.927, 8.976], [10.06, 6.466, 0.365], [0.131, 12.359, 11.437], [4.981, 9.116, 7.198], [4.759, 5.628, 10.122], [10.359, 7.786, 7.341], [10.961, 8.084, 3.421], [1.206, 9.879, 7.998], [6.834, 2.307, 4.56], [10.098, 11.075, 8.356], [12.02, 4.157, 8.926], [2.122, 11.273, 2.04], [4.968, 8.881, 2.996], [12.172, 3.352, 12.698], [8.423, 4.934, 7.534], [4.444, 5.46, 6.557], [2.838, 3.501, 12.338], [11.504, 11.82, 1.949]], "Hf": [[5.03, 2.482, 7.991], [9.983, 1.188, 3.693], [4.81, 0.999, 2.324], [1.79, 3.405, 6.006], [1.955, 6.578, 8.596], [6.721, 10.509, 0.568], [3.999, 7.25, 0.348]], "O": [[5.02, 6.86, 2.046], [5.786, 0.463, 4.098], [12.728, 10.357, 11.602], [2.202, 12.506, 10.744], [3.297, 10.205, 7.938], [5.49, 2.824, 2.858], [0.137, 5.954, 9.165], [7.298, 3.392, 12.362], [4.77, 7.485, 11.354], [2.406, 5.249, 6.991], [5.296, 2.704, 10.046], [11.916, 5.456, 12.745], [5.585, 4.504, 8.031], [7.576, 8.905, 12.755], [10.778, 0.086, 7.488], [11.518, 2.071, 4.39], [5.884, 9.565, 9.017], [2.09, 7.414, 0.447], [10.743, 0.922, 1.766], [10.393, 12.074, 3.827], [10.796, 7.229, 5.437], [0.389, 12.747, 0.592], [8.305, 12.132, 7.814], [5.815, 12.791, 1.046], [1.271, 12.242, 7.799], [8.361, 7.065, 7.48], [9.96, 7.346, 11.35], [3.928, 3.222, 6.375], [3.089, 0.082, 2.865], [11.157, 6.104, 2.894], [3.785, 2.025, 0.745], [1.188, 4.167, 4.331], [8.526, 4.257, 5.632], [0.208, 8.29, 3.552], [0.219, 3.425, 7.266], [1.465, 7.902, 7.062], [9.669, 9.811, 6.738], [8.433, 11.441, 0.615], [7.434, 0.814, 10.857], [4.167, 6.796, 8.364], [2.764, 5.242, 10.086], [5.609, 10.71, 6.088], [8.34, 2.185, 3.001], [0.258, 3.14, 10.935], [0.403, 11.919, 3.148], [1.114, 10.31, 5.845], [6.61, 10.102, 2.624], [4.503, 9.281, 0.942], [1.871, 8.221, 9.726], [8.673, 0.896, 5.341], [6.624, 1.665, 7.35], [8.533, 10.448, 9.974], [11.092, 8.145, 1.001], [3.798, 0.909, 8.33], [2.965, 10.128, 3.62], [1.166, 3.669, 0.849], [10.554, 5.206, 7.633], [4.057, 5.134, 0.051], [5.868, 11.046, 11.585], [1.756, 1.519, 5.446]]}}, "structure_relaxed_by_dft": {"cubic_cell_side_angstrom": 12.443, "positions_angstrom": {"Ba": [[3.604, 11.86, 5.677], [11.915, 12.047, 5.605], [8.069, 1.076, 0.206], [0.747, 5.615, 2.216], [10.558, 4.47, 4.817], [7.728, 10.717, 4.959], [7.163, 7.5, 10.238], [4.567, 0.309, 11.044], [6.54, 4.465, 1.958], [3.406, 9.345, 10.83], [0.021, 7.275, 11.253], [9.711, 9.545, 11.457], [0.966, 1.54, 2.602]], "Bi": [[6.441, 10.78, 8.746], [1.415, 8.119, 4.872], [7.442, 3.448, 10.018], [8.538, 1.513, 7.359], [1.476, 1.089, 8.484], [9.434, 6.404, 0.505], [0.101, 11.951, 11.06], [4.379, 8.637, 7.154], [4.573, 5.213, 9.985], [10.364, 7.92, 6.96], [10.714, 8.163, 3.229], [1.047, 9.53, 8.012], [6.541, 2.091, 4.495], [10.013, 11.229, 8.451], [11.134, 4.272, 8.58], [1.905, 10.444, 2.205], [4.971, 8.416, 3.142], [11.391, 3.193, 12.113], [7.643, 6.138, 6.108], [4.296, 5.098, 6.254], [2.601, 3.04, 11.808], [11.042, 11.269, 1.779]], "Hf": [[4.896, 2.262, 7.821], [9.6, 1.155, 3.435], [4.624, 0.738, 2.232], [1.5, 3.244, 5.91], [1.855, 6.198, 8.387], [6.641, 10.109, 0.612], [3.888, 6.703, 0.549]], "O": [[4.681, 6.27, 2.323], [5.658, 0.226, 4.02], [0.143, 9.896, 10.919], [2.042, 0.05, 10.513], [3.093, 10.095, 8.083], [5.131, 2.579, 2.793], [12.302, 5.987, 8.703], [7.492, 3.657, 12.068], [4.683, 7.033, 11.161], [2.172, 5.037, 6.664], [5.477, 2.487, 9.809], [11.271, 5.204, 0.179], [5.669, 4.177, 7.607], [7.553, 8.387, 0.089], [10.507, 0.707, 7.601], [11.151, 2.032, 4.125], [5.427, 8.807, 8.926], [2.005, 7.027, 0.515], [10.442, 0.87, 1.521], [9.886, 11.609, 3.615], [11.667, 7.551, 5.338], [0.521, 11.987, 0.673], [8.17, 11.883, 7.605], [5.767, 12.24, 0.938], [0.506, 11.708, 8.2], [8.715, 7.943, 5.593], [9.65, 6.914, 10.936], [3.655, 2.983, 6.275], [2.984, 12.232, 2.946], [10.779, 6.119, 2.934], [3.456, 1.606, 0.714], [1.161, 3.748, 4.096], [7.84, 4.963, 4.446], [0.353, 8.549, 2.902], [12.215, 3.587, 6.911], [1.931, 7.709, 7.011], [10.366, 10.141, 6.694], [8.371, 11.052, 0.429], [8.36, 1.596, 9.888], [4.081, 6.341, 8.099], [2.573, 4.733, 9.716], [5.725, 10.315, 6.657], [7.999, 2.186, 2.741], [12.258, 3.346, 10.23], [0.254, 11.408, 3.184], [1.159, 9.979, 5.821], [6.496, 9.826, 2.669], [4.476, 8.717, 1.069], [1.932, 7.719, 9.635], [8.477, 1.011, 5.174], [6.199, 1.219, 6.916], [8.223, 9.683, 9.155], [10.654, 8.062, 0.953], [3.575, 0.814, 8.258], [3.109, 9.477, 3.819], [0.868, 3.321, 0.616], [9.483, 5.606, 7.008], [3.872, 4.672, 12.349], [5.762, 10.451, 11.238], [1.526, 1.236, 6.137]]}}, "notes_on_the_results": {"why_null": "Values of youngs_modulus_gpa, bulk_modulus_gpa and shear_modulus_gpa that aren't known to be sound are left out."}, "run_times": ["r²SCAN response to a field in our DFT code, 8 runs (99 to 102 atoms): 47 to 61 s each on one H100.", "r²SCAN+rVV10 relaxation in our DFT code, 4 runs (99 to 102 atoms): 86 to 327 s each on 8 vCPUs (AMD EPYC, Intel Xeon).", "r²SCAN+rVV10 force constants in our DFT code, along moves proposed by the learned potential PET-MAD-S 1.6, 4 runs (99 to 102 atoms): 186 to 370 s each on 8 vCPUs (AMD EPYC, Intel Xeon)."]}